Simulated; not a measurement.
{"formula": "CaMgIrGe2", "space_group": "I-4m2", "property": "orbital make-up of the electronic states", "method": {"name": "r²SCAN, with Löwdin's projections of the states", "program": "our DFT code", "known_error": "In our tests on 61 crystals, our DFT code and VASP agreed within 0.05 eV on a centre and 1 point on a share nine times in ten, but another choice of orbitals often changes a share by 10 to 60% of itself, and typically moves a centre by 0.1 eV, or by 0.3 for an early metal's d and 0.7 for a metal's p."}, "notes": ["Our DFT code projects the states on free atoms' orbitals, made orthogonal by Löwdin's method, and our own script averages over energy, so counts and shares are approximate.", "A shell's centre is the mean energy of the middle 80% of its filled states, over all its element's atoms, and its marks are the means around their 10% and 90% points. Its count includes its share of the bonds, so a formally empty shell has one too.", "Energies are from the Fermi level, and states are counted down to −12 eV, or −17 for Ge 4s and Ge 4p. A shell may have gaps between its marks, so its centre is a mean and needn't be a level. Weight in a distant band can pull a mark far out, and the centre too.", "Densities of states are of both spins, and are converged to about 5%, except beside narrow peaks and in dips. Those at the Fermi level are averaged over about 0.1 eV, so beside a steep edge they take in its tail.", "The rest of the states lies in shells that aren't named, such as most elements' outer s, or in no orbital, as between the atoms. Most metals' empty p shells aren't projected on, so their neighbours' counts and shares take in part of that weight.", "The empty d shell of Ca is projected on for the shares, and not for the counts.", "The d shell of Ca is wide enough to take in part of the neighbours' states, so its weight at the Fermi level can be too high.", "These states are calculated without spin–orbit coupling, which would split Ir 5d."], "values": {"filled_shells": {"Ir 5d": {"electrons_per_atom": 8.3, "centre_eV": -2.58, "lower_mark_eV": -4.4, "upper_mark_eV": -0.8}, "Ge 4s": {"electrons_per_atom": 1.5, "centre_eV": -9.08, "lower_mark_eV": -10.6, "upper_mark_eV": -4.0}, "Ge 4p": {"electrons_per_atom": 3.5, "centre_eV": -3.12, "lower_mark_eV": -5.9, "upper_mark_eV": -0.6}}, "states_at_the_fermi_level_per_eV_per_atom": 0.57, "mean_states_per_eV_per_atom_in_ranges_from_the_fermi_level": {"−1.5 to 0 eV": 0.59, "−0.3 to 0 eV": 0.54, "0 to 0.3 eV": 0.5, "0 to 1.5 eV": 0.3}, "shares_at_the_fermi_level_percent": {"Ge 4p": 37, "Ir 5d": 35, "Ca 3d": 17, "Ge 4s": 3, "the rest": 9}, "states_at_the_fermi_level_per_eV_per_atom_of_its_element": {"Ca 3d": 0.48, "Ir 5d": 1.0, "Ge 4s": 0.045, "Ge 4p": 0.52}}, "structure": {"cell": {"a": 4.114, "c": 11.161}, "sites": [["Ca", "2a", 0, 0, 0], ["Mg", "2c", 0, 0.5, 0.25], ["Ir", "2d", 0, 0.5, 0.75], ["Ge", "4e", 0, 0, 0.3868]], "relaxed_in": "r²SCAN", "starting_structure": "a calculated one from the Alexandria database"}, "ground_state": {"method": "r²SCAN", "program": "our DFT code", "energy_above_hull_meV_per_atom": 93, "magnetic_order": "none"}, "notes_on_the_results": {"notes": ["Within 1.5 eV of the Fermi level the density of states, per eV and atom and averaged over about 0.1 eV, is highest (0.88) at −1.30 eV. It stays above half of that from −1.63 to +0.23 eV, which reaches beyond those 1.5 eV. Within 1.5 eV of the Fermi level it is lowest (0.18) at the upper end of that range."]}, "run_times": {"this_property": ["Our DFT code, r²SCAN single point with density of states, 2 runs (5 atoms, 9×9×9 k-mesh, 17×17×17 k-mesh for the density of states): 61 to 95 s each on 4 vCPUs (Intel Xeon).", "Of these, the runs added for the analysis of the shells (methods run: r²SCAN) used 4.1 vCPU-minutes.", "Of these, the runs added for the analysis of the Fermi level (methods run: r²SCAN) used 6.3 vCPU-minutes.", "A calculation may also rest on runs that weren't added for it."]}}